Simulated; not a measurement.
{"formula": "MgZn2Ga2", "space_group": "I4/mmm", "property": "electric field gradients and quadrupole couplings", "method": {"name": "r²SCAN", "program": "dft", "known_error": "In our tests on 74 crystals, 83 quadrupole couplings of various elements lay typically 10% from the measured ones, and within 25% four times in five, though small ones can be far off."}, "notes": ["The gradients are for atoms at rest. Vzz is the tensor's principal value of largest size. A coupling is the size of eQVzz/h, for the isotope's tabulated quadrupole moment Q (Stone, IAEA, INDC(NDS)-0833, 2021)."], "caution": "Some of these results are doubtful; see the notes after them.", "structure": {"cell": {"a": 3.93, "c": 11.299}, "sites": [["Mg", "2a", 0, 0, 0], ["Zn", "4d", 0, 0.5, 0.25], ["Ga", "4e", 0, 0, 0.3927]], "relaxed_in": "r²SCAN", "starting_structure": "a calculated one from the Alexandria database"}, "values": {"sites": {"Mg": {"Vzz_1e21_V_per_m2": 0.48, "asymmetry": 0.0, "isotope": "25Mg", "quadrupole_coupling_size_MHz": 2.31, "highest_NQR_line_MHz": 0.693}, "Zn": {"Vzz_1e21_V_per_m2": -1.18, "asymmetry": 0.0, "isotope": "67Zn", "quadrupole_coupling_size_MHz": 3.49, "highest_NQR_line_MHz": 1.05}, "Ga": {"Vzz_1e21_V_per_m2": -5.36, "asymmetry": 0.0, "Vzz_axis": "along c (towards a neighbouring Ga)", "isotope": "69Ga", "quadrupole_coupling_size_MHz": 22.2, "highest_NQR_line_MHz": 11.1}}}, "ground_state": {"method": "r²SCAN", "program": "dft", "energy_above_hull_meV_per_atom": 46, "magnetic_order": "none"}, "notes_on_the_results": {"notes": ["By Löwdin's projections, Ga's p orbital along the axis of Vzz holds 1.07 electrons, and the two across it 1.11 each on average. These counts move charge from anions to cations, so they compare only between sites with like neighbours, and to about 0.03 electron. In our tests an imbalance of under 0.2 electron followed the gradient poorly.", "At Mg and Zn, a coarser mesh of k-points may change the gradient by up to a quarter, or by 0.04 × 10²¹ V/m² where it is small."]}, "run_times": {"this_property": ["r²SCAN single point with electric field gradients, 2 runs (5 atoms): 22 s (2,048 k-points) and 31 s (4,608 k-points) on 4 vCPUs (Intel Xeon).", "r²SCAN single point (5 atoms, 972 k-points): 20 s on 4 vCPUs (Intel Xeon).", "Together these used 4.9 vCPU-minutes."]}}